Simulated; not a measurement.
{"reaction": "InH2Br → InH + HBr", "what": "Reductive elimination of H–Br from bromodihydridoindium, in the gas", "about": "Each species is calculated as one uncharged molecule in vacuum, in its lowest form found, whatever its form in a real solid, liquid or vapour. Molecules are chosen to fill series, and some have never been made.", "series": ["Reductive elimination of H–Br from MH2Br, in the gas", "Reductive elimination of H–X from InH2X, in the gas"], "method": {"program": "The DFT code, in Gaussian basis sets, with all electrons and scalar relativity (X2C).", "structures": "Shapes, conformers and spins were searched with the learned potential OrbMol-v2. The lowest few of each spin were then relaxed in PBE0-D3(BJ), which also gave the harmonic vibrations. That used x2c-TZVPPall on C and H, and the energies' basis on other atoms.", "energies": "Single points on those structures, each with a search for lower electronic states, in x2c-TZVPPall (quadruple zeta from K on) with added diffuse functions, and with no counterpoise correction. Open shells are unrestricted, and so is a singlet where that lowers it. Each species has the spin that is lowest in ωB97M-V, which is the main method. ωB97M(2) is a double hybrid.", "CCSD(T)": "On restricted Hartree–Fock orbitals, in x2c-TZVPPall, plus MP2's change on going to x2c-QZVPPall with added diffuse functions. Hf to Hg instead have cc-pwCVTZ-PP and cc-pwCVQZ-PP, with core potentials. The valence is correlated, with any shells just under it, and the rest is frozen. It isn't extrapolated to a complete basis.", "thermal_terms": "An ideal gas at 1 bar, of rigid rotors with PBE0-D3(BJ)'s unscaled harmonic vibrations. The entropy of modes under about 100 cm⁻¹ is damped by Grimme's formula. Only one conformer counts, so entropies and free energies of floppy molecules are rough. All the methods share these terms, and the spin–orbit shift.", "charges_and_bond_orders": "Intrinsic charges and spin populations come from the DFT code's own form of intrinsic atomic orbitals, and bond orders are Wiberg–Mayer indices in similar orbitals.", "spin_orbit_coupling": "Its shift is that of self-consistent two-component PBE0, in a triple-zeta basis with spin–orbit core potentials on heavy atoms. A light degenerate radical has its first-order lowering instead, and a free F, Cl or Br atom has its hydride's shift plus that lowering (an atom's from the DFT code's built-in PBE atom)."}, "check_against_measurements": "This reaction counts as unchecked, as the check had too few cases like it. On 16 measured enthalpies of reductive elimination (of H2, CH4, SiH4 or a halogen, mostly from groups 13 and 14), ωB97M-V is off by a mean of 11 kJ/mol (3.7%), and passes the marks that were set beforehand.", "check_of_the_search": "Of 139 random reactions that were searched again, with 2.5 times the effort and other random starts, 0 of 263 species and 2 of 32 saddles came out over 4 kJ/mol lower. The largest fall in a barrier was 41 kJ/mol (13%). The reaction enthalpies moved by a mean of 0.1 kJ/mol (0.04%). That leaves out 1 whose repeat hadn't ended.", "products_less_reactants": {"enthalpy_at_298_K_kJ_per_mol": {"ωB97M-V": 145.5, "PBE0-D3(BJ)": 146.0, "r²SCAN-D4": 154.7, "ωB97M(2)": 144.6, "CCSD(T)": 130.6}, "agreement": "The 5 values agree on its sign. They span 24 kJ/mol, or 17% of ωB97M-V's.", "its_parts_kJ_per_mol": {"ωB97M-V electronic energy": 149.1, "spin–orbit shift": 0.3, "PBE0-D3(BJ) zero-point energy": -8.1, "heating to 298 K": 4.3}, "PBE0-D3(BJ)_entropy_at_298_K_J_per_mol_K": 119, "ωB97M-V_Gibbs_energy_at_1_bar_kJ_per_mol": {"298 K": 110, "500 K": 86, "700 K": 63}, "D3(BJ)_dispersion's_part_of_PBE0's_value_kJ_per_mol": 3.6}, "barrier": {"path": "One step, in the reactant's spin, in which a hydrogen moves from the centre to the ligand, which leaves. No other mechanism was searched, and one may be faster.", "search": "It's the lowest found in 16 tries with the learned potential OrbMol-v2, refined in PBE0-D3(BJ). It was followed downhill to both sides in PBE0-D3(BJ) too.", "check_against_measurements": "This reaction counts as unchecked, as the check had too few cases like it. A check on 9 measured activation energies (of β-hydride elimination from alkyls of B, Al and Ga, and of the decay of SiH4, Si2H6 and GeH4) missed its marks, as only 5 gave a saddle in PBE0. With ωB97M-V added for such saddles, 9 of the same cases give one, and ωB97M-V is off by a mean of 10 kJ/mol (6.3%), and most on Si2H6, whose saddle lies under its products. Its changes between like molecules are 83% off, and too few are clear for a verdict.", "from_the_separate_reactants_to_the_saddle_without_tunnelling": {"enthalpy_at_298_K_kJ_per_mol": {"ωB97M-V": 188.5, "PBE0-D3(BJ)": 163.3, "r²SCAN-D4": 156.2, "ωB97M(2)": 189.0, "CCSD(T)": 174.2}, "agreement": "The 5 values agree on its sign. They span 33 kJ/mol, or 17% of ωB97M-V's.", "its_parts_kJ_per_mol": {"ωB97M-V electronic energy": 195.6, "spin–orbit shift": 0.0, "PBE0-D3(BJ) zero-point energy": -6.8, "heating to 298 K": -0.2}, "PBE0-D3(BJ)_entropy_at_298_K_J_per_mol_K": 8, "ωB97M-V_Gibbs_energy_at_1_bar_kJ_per_mol": {"298 K": 186, "500 K": 185, "700 K": 184}, "D3(BJ)_dispersion's_part_of_PBE0's_value_kJ_per_mol": -0.1}, "saddle_in_PBE0-D3(BJ)": {"imaginary_wavenumber_cm⁻¹": 801, "breaking": [{"bond": "In–H", "length_Å": 1.795, "order": 0.66}, {"bond": "In–Br", "length_Å": 2.911, "order": 0.69}], "forming": [{"bond": "Br–H", "length_Å": 1.847, "order": 0.3}], "moving_hydrogen's_intrinsic_charge_e": 0.05, "centre's_intrinsic_charge_e": 0.47, "atoms_Å": "In 0.000 0.000 0.000; H -1.567 -0.096 -0.748; H 1.071 0.704 1.256; Br 0.029 1.893 2.211"}}, "rates": {"method": "Transition-state theory for this one path, with no tunnelling or recrossing. It's capped where the step or its reverse would outrun the collisions of hard spheres 5 Å across. It's the forward rate alone, in the high-pressure limit, so a small molecule at a reactor's pressure can be far slower, and a surface far faster. The rates aren't checked against measurements, and an error of 10 kJ/mol changes one 8-fold at 300 °C. The methods share their entropies, whose error can be tenfold too, and isn't in the spread.", "200 °C": {"log10_of_the_rate_per_s": {"ωB97M-V": -7.5, "PBE0-D3(BJ)": -4.7, "r²SCAN-D4": -3.9, "ωB97M(2)": -7.5, "CCSD(T)": -5.9}, "spread_across_methods_in_powers_of_ten": 3.6, "in_ωB97M-V": {"set_by": "the saddle", "ΔH_kJ_per_mol": 188, "log10_of_the_prefactor_of_exp(−ΔH/RT)_per_s": 13.3}}, "300 °C": {"log10_of_the_rate_per_s": {"ωB97M-V": -3.8, "PBE0-D3(BJ)": -1.5, "r²SCAN-D4": -0.8, "ωB97M(2)": -3.8, "CCSD(T)": -2.5}, "spread_across_methods_in_powers_of_ten": 3.0, "in_ωB97M-V": {"set_by": "the saddle", "ΔH_kJ_per_mol": 187, "log10_of_the_prefactor_of_exp(−ΔH/RT)_per_s": 13.3}}, "400 °C": {"log10_of_the_rate_per_s": {"ωB97M-V": -1.2, "PBE0-D3(BJ)": 0.8, "r²SCAN-D4": 1.3, "ωB97M(2)": -1.2, "CCSD(T)": -0.1}, "spread_across_methods_in_powers_of_ten": 2.5, "in_ωB97M-V": {"set_by": "the saddle", "ΔH_kJ_per_mol": 187, "log10_of_the_prefactor_of_exp(−ΔH/RT)_per_s": 13.3}}}, "species": [{"species": "InH2Br", "name": "bromodihydridoindium", "formula": "H2BrIn", "spin": "singlet", "starts_relaxed": {"by the learned potential": 16, "by DFT, until clearly higher": 3}, "in_PBE0-D3(BJ)": {"bonds_to_the_centre": [{"ligand": "H", "count": 2, "distances_Å": {"In–H": 1.707}, "bond_order": 0.91, "relaxed_force_constant_N_per_m": 201, "ligand's_intrinsic_charge_e": -0.17}, {"ligand": "Br", "count": 1, "distances_Å": {"In–Br": 2.481}, "bond_order": 0.97, "relaxed_force_constant_N_per_m": 168, "ligand's_intrinsic_charge_e": -0.35}], "angles_degrees": {"Br–In–H": [113], "H–In–H": [134]}, "centre's_charge_e": {"intrinsic": 0.69, "Bader": 1.21}, "dipole_moment_D": 2.64, "highest_filled_level_eV": -7.82, "orbital_gap_eV": 5.78, "zero_point_energy_kJ_per_mol": 32.7, "entropy_at_298_K_J_per_mol_K": 288, "strongest_harmonic_infrared_bands_[cm⁻¹,km/mol]": [[246, 37], [534, 86], [568, 192], [1860, 68], [1872, 215]], "atoms_Å": "In 0.000 0.000 0.000; H -1.254 -0.530 -1.030; H 1.657 -0.386 0.151; Br -0.747 1.711 1.634"}}, {"species": "InH", "name": "indium monohydride", "formula": "HIn", "spin": "singlet", "spins_tried": ["singlet", "triplet"], "starts_relaxed": {"by the learned potential": 14, "by DFT, until clearly higher": 2}, "in_PBE0-D3(BJ)": {"bonds_to_the_centre": [{"ligand": "H", "count": 1, "distances_Å": {"In–H": 1.851}, "bond_order": 0.94, "relaxed_force_constant_N_per_m": 124, "ligand's_intrinsic_charge_e": -0.24}], "centre's_charge_e": {"intrinsic": 0.24, "Bader": 0.5}, "dipole_moment_D": 0.8, "highest_filled_level_eV": -5.7, "orbital_gap_eV": 3.95, "zero_point_energy_kJ_per_mol": 8.7, "entropy_at_298_K_J_per_mol_K": 208, "strongest_harmonic_infrared_bands_[cm⁻¹,km/mol]": [[1454, 933]], "atoms_Å": "In 0.000 0.000 0.000; H -0.971 0.899 1.295"}}, {"species": "HBr", "name": "hydrogen bromide", "formula": "HBr", "smiles": "Br", "spin": "singlet"}], "run_times": ["search over shapes, conformers and spins, with the learned potential OrbMol-v2, 3 runs (2 to 4 atoms): 8 to 17 s each on 4 vCPUs (AMD EPYC).", "PBE0-D3(BJ) relaxations and vibrations, in the DFT code, 3 runs (2 to 4 atoms): 6 to 136 s each on 4 vCPUs (AMD EPYC).", "single points in four functionals, with PBE0's charges and bond orders, in the DFT code, 4 runs (2 to 4 atoms): 10 to 54 s each on 4 vCPUs (AMD EPYC).", "PBE0 single points without and with spin–orbit coupling, in the DFT code, 4 runs (2 to 4 atoms): 3 to 9 s each on 4 vCPUs (AMD EPYC).", "CCSD(T) in a triple-zeta basis, and MP2 in a quadruple-zeta one, in the DFT code, 2 runs (4 atoms): 15 to 16 s each on 8 vCPUs (AMD EPYC).", "CCSD(T) in a triple-zeta basis, and MP2 in a quadruple-zeta one, in the DFT code, 2 runs (2 atoms): 3 to 6 s each on 4 vCPUs (AMD EPYC).", "search for the saddle point, with the learned potential OrbMol-v2 (4 atoms): 50 s on 4 vCPUs (AMD EPYC).", "PBE0-D3(BJ) saddle search and vibrations, in the DFT code (4 atoms): 164 s on 4 vCPUs (AMD EPYC)."]}